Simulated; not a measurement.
{"formula": "Pd2VAl", "space_group": "P4/mmm", "property": "magnetocrystalline anisotropy and orbital moments", "method": {"name": "r²SCAN with spin–orbit coupling, in the projected form, by second variation, summed by tetrahedra", "program": "dft", "known_error": "On 20 ferromagnetic metals in our tests, given their measured structures and orders, it had the measured easy direction for 16 and the anisotropy constant within a factor of two for 10, but another order can reverse its sign. r²SCAN has no unique form for spins that can tilt. On 60 random magnets with small cells, in the DFT code but with smearing, older PAW data and coarser k-meshes, the spin–orbit part in its multicollinear form, which we trust less, differed from the projected form's by a median of 21%, and had the other sign for 6. In the projected form, second variation came within 10% of self-consistent runs for 56 of the 58 of those that had both."}, "notes": ["In the calculated order, spins are opposed in all of the V–V pairs at 2.83 Å and in none at 4.00 Å. The real crystal's pattern can be another.", "The anisotropy is for 0 K, and includes the dipolar energy. We haven't tested the orbital moments against measurements.", "The remaining notes are on the crystal's structure and ground state.", "r²SCAN can give a metal moments that are too large, or that the real one lacks, and can choose the wrong order."], "structure": {"cell": {"a": 2.831, "c": 7.206}, "sites": [["Pd", "2g", 0, 0, 0.273], ["V", "1c", 0.5, 0.5, 0], ["Al", "1d", 0.5, 0.5, 0.5]], "relaxed_in": "r²SCAN", "starting_structure": "a calculated one from the Alexandria database"}, "values": {"anisotropy_constant_MJ_per_m3": 0.14, "anisotropy_energy_meV_per_magnetic_atom": 0.052, "easy_axis": "c", "direction_is_clear_of_the_k_point_error": true, "orbital_moments_μB": {"spins along c": {"V": -0.022}, "spins along a": {"V": -0.013}}}, "ground_state": {"method": "r²SCAN", "program": "dft", "energy_above_hull_meV_per_atom": 43, "magnetic_order": "antiferromagnetic"}, "notes_on_the_results": {"notes": ["Spin–orbit coupling is added to the collinear state by second variation. In r²SCAN the spin moments within atomic spheres are V ±1.95 μB.", "The easy axis is c. Spins at right angles to it, along a, cost 0.052 meV per magnetic atom more, so K = 0.143 MJ/m³, to within about 0.012 from the k-points and how they are summed.", "In meV per magnetic atom, the energy along a less that along c is made of +0.0248 from spin–orbit coupling in second variation with smearing, +0.0051 from removing the smearing and +0.0216 from the dipolar fields between the atoms (without a sample's shape). Half the change in each element's spin–orbit energy is Pd −0.0180, V +0.0456, Al −0.0003. That splits what two elements cause together equally between them, and would add up to the first part if second order were exact.", "Orbital moments are means over a site's atoms, projected on orthogonalised (Löwdin) atomic orbitals, in second variation, and positive where parallel to the atom's spin.", "The dipolar part is summed over the spin density of the run without spin–orbit coupling. It leaves out each atom's field on itself, taking an atom to be all the points that lie nearest to it. With touching spheres as the atoms, it would be +0.0227 meV per magnetic atom, in place of +0.0216.", "In its projected form, r²SCAN sees the spin density only along the direction that is being tested, so a tilt of the spins away from that direction has no exchange field.", "The finest k-mesh has 3,240 points. The directions' energies are summed on it by tetrahedra, which have no smearing but converge more slowly with the k-mesh. The density, the spin and orbital moments and the elements' shares have a Gaussian smearing of 0.1 eV. The PAW data and the cutoff, of 429 eV, are the defaults of the DFT code."]}, "run_times": {"this_property": ["r²SCAN single point (8 atoms, 405 k-points, spin-polarised): 12 s on 4 vCPUs (Intel Xeon).", "NumPy and SciPy, dipolar sum over the spin density: 4 s on 4 vCPUs (Intel Xeon).", "r²SCAN single point with force-theorem magnetic anisotropy, continued from the converged state (8 atoms, 405 k-points, 3,240-point k-mesh for the non-self-consistent bands, spin-polarised): 1.9 min on 4 vCPUs (Intel Xeon).", "Together these used 8.7 vCPU-minutes."]}}